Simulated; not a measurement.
{"material": "amorphous SiO₂/largely crystalline HfO₂ with an oxide layer of Ti", "family": "dipole layers between amorphous silica and largely crystalline hafnia", "design": {"dopant": "Ti", "codopant": null, "share": 50}, "added_cations_1e14_per_cm2": {"Ti": 7.26}, "method": "Learned potentials made this structure. NEP89 quenched the two films, and PET-MAD relaxed them, and then, with every mass set to 25 u, melted the middle of the stack at 5000 K, held it at 3200 K for 4.5 ps, cooled it to 1400 K in 9 ps and then to 100 K, and relaxed it. r²SCAN at 500 eV (PAW, Γ point, dipole correction) then relaxed it for up to 12 steps, towards 0.12 eV/Å. Atoms tagged 0 stayed where the potentials put them, and those tagged 2 moved as one body. The undoped stacks' and crystalline oxides' values were calculated beforehand in the DFT code, with the same PAW files. A threshold shift is the vacuum step of a blank, which is the same stack with a layer of HfO₂, less this stack's.", "check_against_measurements": "This method missed its check: for six elements, differences between mean shifts were 0.32 V off, where 0.25 was allowed and predicting no change gives 0.44. That supports a large change's direction, and not its size. The other quantities are unchecked. Measured with Ti alone, in other stacks: about +0.25 V for 1 nm of its oxide (Maeng et al., Applied Physics Letters 96, 082905, 2010).", "limits": "There is no silicon channel, gate metal or fixed charge, and the layer was put at the interface by hand. The potentials have no explicit long-range electrostatics. PET-MAD's energies favour large dipoles more than r²SCAN's do, so it probably exaggerates differences between layers. The slab's free faces can set its gap. The melt's height is fixed by an assumed volume for each oxide, which the added thickness mostly repeats.", "note": "This is one small glass. Its step scatters from glass to glass by 0.6 to 1.2 V, depending on the layer, so only the mean of many is a prediction. A state's shares are as the DFT code divides it among the atoms, and another division would give other shares.", "zero_of_the_shifts": "The blank only adds HfO₂ to HfO₂, which should shift nothing, yet its vacuum step lies 0.26 ± 0.05 V from that of the stack with no layer, for an unknown cause. So the zero of these shifts is unsure by about that much, and those from the blank were mostly more negative than the measured ones. This layer's mean shift is negative from the blank and positive from the stack with no layer, so the calculation doesn't show which way it moves a threshold.", "threshold_shift_of_all_cells_V": {"mean": -0.029, "standard_error": 0.062, "cells": 127, "mean_from_the_stack_with_no_layer": 0.234}, "r2SCAN": {"vacuum_step_hafnia_less_silica_eV": -1.869, "slab_gap_eV": 3.038, "highest_filled_state_shares": {"O": 0.92, "Si": 0.0, "Hf": 0.02, "Ti": 0.06}, "lowest_empty_state_shares": {"O": 0.21, "Si": 0.0, "Hf": 0.04, "Ti": 0.75}, "threshold_shift_V": 1.135, "largest_force_left_eV_per_angstrom": 0.079, "dopants": {"Ti": {"effective_coordination_number": 4.22, "oxygen_bond_angstrom": 1.859, "share_of_its_oxygens_on_Si": 0.27, "share_of_its_oxygens_on_Hf": 0.46}}, "Si_O_Si_bridges": 44, "oxygens_on_one_Si": 8, "O_O_bonds": 0}, "structure_from_the_learned_potentials": {"cell_angstrom": [10.5, 10.5, 29.0], "elements": "O O Si O O O O O O O Si O O O Si Si O O Si Si O O Si Si O O Si O Si Si O Si Si Si Si Si O Si Si O Si O Si O O O O O Si O O O O O O Si O O O O O O O Si O O Si O O O O O O Hf Hf Hf O O O Hf O O O O O Hf O O O Hf Hf Hf O O O Hf O O O O O Hf O O O O O O O Hf O O O O Hf O Hf O O Hf Hf O O O Hf O O O O O Hf O Hf Hf Hf Hf O Hf O O O Hf O Hf Ti Ti Ti Ti O O O O O O Ti O O O Ti O Ti O O Ti O O O O", "tags": "101000101101001011110110100000111000111111111010111100001000001000010111221122212111221111121222212112122121221211111212211122222221111211122221111111111111111111111111", "positions_angstrom": [[8.387, 8.69, 10.083], [10.096, 2.97, 6.134], [1.511, 9.921, 11.299], [10.276, 7.886, 8.257], [8.275, 9.634, 7.614], [0.673, 5.413, 7.375], [8.249, 4.568, 10.5], [6.567, 9.819, 5.469], [1.182, 6.426, 9.832], [0.685, 8.731, 12.025], [7.968, 6.648, 6.483], [8.565, 8.156, 12.614], [10.433, 0.871, 7.678], [6.603, 4.826, 8.475], [4.237, 7.912, 14.316], [10.237, 1.318, 6.124], [8.435, 0.069, 11.821], [7.429, 9.282, 17.124], [9.609, 1.194, 11.986], [1.647, 5.161, 10.708], [8.426, 7.992, 5.627], [7.715, 7.365, 15.434], [5.284, 1.768, 11.035], [3.906, 7.888, 8.033], [2.306, 5.645, 12.1], [9.047, 0.356, 5.499], [1.273, 0.52, 8.509], [5.052, 3.951, 6.653], [8.095, 9.594, 6.001], [8.754, 8.41, 8.565], [6.342, 2.804, 10.382], [4.672, 9.461, 10.702], [3.098, 2.753, 9.704], [2.573, 0.771, 5.969], [4.541, 2.48, 7.104], [5.128, 10.182, 6.134], [3.16, 9.732, 11.442], [10.135, 8.109, 13.098], [7.772, 9.118, 11.514], [4.856, 7.606, 15.772], [6.696, 4.382, 10.064], [5.052, 7.015, 13.241], [1.808, 6.221, 13.544], [2.691, 4.309, 9.799], [3.747, 2.337, 11.123], [2.347, 10.496, 7.405], [5.173, 0.395, 10.148], [4.578, 6.407, 7.884], [9.54, 3.668, 10.167], [0.334, 4.25, 10.941], [5.795, 5.237, 11.092], [9.37, 2.167, 10.725], [7.896, 7.128, 8.052], [5.435, 1.147, 6.816], [3.135, 2.264, 6.308], [9.962, 4.317, 7.096], [6.115, 9.002, 11.488], [4.354, 2.448, 8.71], [2.32, 7.533, 7.794], [6.473, 6.124, 6.126], [8.878, 5.3, 6.373], [1.109, 0.936, 5.289], [4.273, 8.422, 9.533], [0.96, 6.769, 8.269], [9.624, 3.639, 8.543], [4.681, 8.892, 7.019], [5.628, 5.337, 7.276], [1.819, 1.889, 9.219], [3.78, 10.468, 5.21], [0.696, 0.71, 11.931], [10.121, 8.866, 14.599], [1.147, 9.936, 9.7], [5.665, 5.61, 21.78], [6.92, 2.108, 23.361], [8.48, 3.811, 18.142], [5.9, 2.138, 19.558], [8.388, 5.612, 21.966], [5.666, 2.108, 21.779], [5.628, 0.359, 23.736], [3.204, 7.39, 18.417], [5.626, 7.365, 23.735], [1.76, 7.282, 19.867], [4.52, 2.156, 18.124], [0.004, 4.736, 17.824], [0.373, 3.86, 23.727], [9.504, 7.36, 22.254], [8.322, 3.367, 15.995], [1.843, 7.623, 16.912], [7.156, 0.128, 19.643], [0.928, 9.171, 16.286], [8.596, 0.362, 18.191], [6.922, 9.107, 23.361], [9.936, 0.312, 20.03], [3.14, 2.111, 21.975], [5.668, 9.105, 21.778], [9.503, 3.86, 22.253], [0.374, 0.36, 23.728], [9.855, 5.32, 15.368], [8.39, 9.109, 21.967], [4.503, 3.904, 20.006], [5.69, 4.362, 16.063], [4.252, 7.363, 22.265], [1.737, 3.769, 20.037], [8.07, 7.358, 23.784], [2.815, 3.86, 23.787], [4.482, 7.394, 20.208], [5.627, 3.862, 23.736], [2.531, 5.435, 18.525], [8.067, 3.86, 23.779], [1.665, 9.109, 23.361], [9.796, 7.255, 20.105], [0.373, 7.36, 23.728], [2.108, 1.797, 18.674], [7.658, 5.596, 17.324], [5.859, 5.719, 19.67], [2.813, 3.708, 16.732], [0.437, 2.214, 19.684], [0.416, 5.604, 21.771], [7.002, 4.048, 19.567], [1.666, 5.608, 23.36], [6.922, 5.61, 23.361], [2.644, 7.535, 14.063], [4.57, 0.398, 20.068], [9.649, 3.86, 20.066], [9.503, 0.361, 22.255], [3.138, 9.113, 21.975], [2.814, 0.361, 23.79], [3.138, 5.612, 21.974], [0.413, 2.108, 21.773], [8.069, 0.359, 23.782], [4.254, 0.361, 22.266], [9.123, 0.405, 16.036], [6.403, 7.366, 17.052], [0.464, 8.855, 19.702], [5.814, 9.149, 19.729], [4.254, 3.863, 22.264], [9.77, 2.065, 18.068], [3.4, 0.348, 18.027], [4.921, 6.192, 17.994], [0.415, 9.105, 21.773], [8.386, 2.109, 21.967], [1.667, 2.11, 23.359], [2.812, 7.36, 23.788], [0.728, 5.52, 19.621], [5.402, 0.47, 14.108], [5.661, 5.334, 12.941], [9.38, 2.08, 15.244], [8.178, 9.207, 15.403], [4.323, 9.516, 14.039], [7.024, 10.106, 14.446], [0.495, 2.771, 15.58], [9.341, 1.876, 13.438], [7.275, 5.126, 13.778], [4.842, 1.674, 15.278], [0.905, 4.453, 16.087], [0.246, 6.644, 13.318], [7.335, 2.042, 18.116], [4.516, 4.173, 13.684], [4.379, 3.541, 15.457], [4.7, 9.05, 18.041], [8.083, 5.288, 15.412], [2.255, 9.504, 18.96], [2.33, 10.49, 16.375], [3.085, 3.578, 18.616], [6.87, 7.471, 19.179], [1.925, 5.117, 14.703], [10.158, 9.335, 17.845], [5.67, 1.344, 12.545]]}, "structure_after_r2SCAN": {"cell_angstrom": [10.5, 10.5, 29.0], "elements": "O O Si O O O O O O O Si O O O Si Si O O Si Si O O Si Si O O Si O Si Si O Si Si Si Si Si O Si Si O Si O Si O O O O O Si O O O O O O Si O O O O O O O Si O O Si O O O O O O Hf Hf Hf O O O Hf O O O O O Hf O O O Hf Hf Hf O O O Hf O O O O O Hf O O O O O O O Hf O O O O Hf O Hf O O Hf Hf O O O Hf O O O O O Hf O Hf Hf Hf Hf O Hf O O O Hf O Hf Ti Ti Ti Ti O O O O O O Ti O O O Ti O Ti O O Ti O O O O", "tags": "101000101101001011110110100000111000111111111010111100001000001000010111221122212111221111121222212112122121221211111212211122222221111211122221111111111111111111111111", "positions_angstrom": [[8.367, 8.693, 10.07], [10.096, 2.97, 6.134], [1.477, 9.891, 11.284], [10.276, 7.886, 8.257], [8.275, 9.634, 7.614], [0.673, 5.413, 7.375], [8.232, 4.531, 10.51], [6.567, 9.819, 5.469], [1.163, 6.412, 9.829], [0.648, 8.69, 12.0], [7.968, 6.648, 6.483], [8.514, 8.086, 12.56], [10.433, 0.871, 7.678], [6.603, 4.826, 8.475], [4.129, 7.824, 14.199], [10.237, 1.318, 6.124], [8.432, 0.025, 11.829], [7.251, 9.106, 17.013], [9.593, 1.159, 11.96], [1.628, 5.13, 10.674], [8.426, 7.992, 5.627], [7.63, 7.199, 15.36], [5.288, 1.733, 10.977], [3.906, 7.888, 8.033], [2.305, 5.597, 12.062], [9.047, 0.356, 5.499], [1.273, 0.52, 8.509], [5.052, 3.951, 6.653], [8.095, 9.594, 6.001], [8.754, 8.41, 8.565], [6.371, 2.74, 10.321], [4.639, 9.447, 10.688], [3.099, 2.745, 9.702], [2.573, 0.771, 5.969], [4.541, 2.48, 7.104], [5.128, 10.182, 6.134], [3.125, 9.724, 11.418], [10.084, 8.02, 13.023], [7.741, 9.097, 11.495], [4.762, 7.452, 15.628], [6.692, 4.329, 10.038], [4.904, 6.947, 13.085], [1.731, 6.132, 13.484], [2.676, 4.295, 9.764], [3.77, 2.338, 11.112], [2.347, 10.496, 7.405], [5.132, 0.365, 10.094], [4.578, 6.407, 7.884], [9.526, 3.638, 10.161], [0.323, 4.218, 10.931], [5.725, 5.139, 11.037], [9.368, 2.125, 10.693], [7.896, 7.128, 8.052], [5.435, 1.147, 6.816], [3.135, 2.264, 6.308], [9.962, 4.317, 7.096], [6.086, 8.999, 11.474], [4.354, 2.448, 8.71], [2.32, 7.533, 7.794], [6.473, 6.124, 6.126], [8.878, 5.3, 6.373], [1.109, 0.936, 5.289], [4.252, 8.396, 9.536], [0.96, 6.769, 8.269], [9.624, 3.639, 8.543], [4.681, 8.892, 7.019], [5.628, 5.337, 7.276], [1.824, 1.871, 9.236], [3.78, 10.468, 5.21], [0.674, 0.674, 11.938], [10.044, 8.716, 14.546], [1.113, 9.926, 9.688], [5.438, 5.317, 21.616], [6.693, 1.815, 23.197], [8.312, 3.591, 18.012], [5.738, 1.875, 19.404], [8.161, 5.319, 21.802], [5.439, 1.816, 21.615], [5.401, 0.066, 23.572], [3.028, 7.115, 18.284], [5.399, 7.072, 23.572], [1.567, 7.035, 19.74], [4.373, 1.863, 17.983], [-0.15, 4.543, 17.706], [0.146, 3.568, 23.564], [9.278, 7.067, 22.09], [8.223, 3.22, 15.884], [1.662, 7.252, 16.771], [6.936, -0.081, 19.5], [0.861, 8.878, 16.195], [8.418, 0.142, 18.045], [6.695, 8.814, 23.197], [9.72, 0.041, 19.856], [2.914, 1.818, 21.811], [5.442, 8.812, 21.614], [9.276, 3.567, 22.089], [0.147, 0.067, 23.564], [9.774, 5.177, 15.244], [8.163, 8.816, 21.803], [4.311, 3.616, 19.862], [5.61, 4.159, 15.973], [4.025, 7.07, 22.102], [1.546, 3.479, 19.886], [7.843, 7.066, 23.62], [2.588, 3.568, 23.624], [4.284, 7.119, 20.053], [5.4, 3.57, 23.572], [2.398, 5.172, 18.464], [7.84, 3.567, 23.616], [1.438, 8.816, 23.197], [9.594, 6.969, 19.933], [0.146, 7.067, 23.564], [1.943, 1.502, 18.531], [7.547, 5.405, 17.213], [5.665, 5.468, 19.508], [2.736, 3.51, 16.625], [0.263, 1.937, 19.521], [0.189, 5.311, 21.608], [6.8, 3.798, 19.406], [1.439, 5.315, 23.196], [6.695, 5.317, 23.197], [2.519, 7.467, 14.032], [4.338, 0.098, 19.922], [9.457, 3.573, 19.912], [9.276, 0.068, 22.091], [2.911, 8.82, 21.811], [2.587, 0.068, 23.626], [2.912, 5.319, 21.81], [0.186, 1.815, 21.609], [7.842, 0.066, 23.619], [4.027, 0.068, 22.103], [8.952, 0.248, 15.921], [6.261, 7.174, 16.93], [0.241, 8.568, 19.528], [5.636, 8.903, 19.59], [4.028, 3.57, 22.1], [9.625, 1.841, 17.891], [3.248, 0.066, 17.888], [4.771, 5.96, 17.824], [0.188, 8.813, 21.609], [8.159, 1.816, 21.803], [1.44, 1.817, 23.196], [2.586, 7.068, 23.625], [0.57, 5.26, 19.498], [5.338, 0.355, 13.989], [5.548, 5.258, 12.865], [9.324, 1.94, 15.205], [8.072, 9.048, 15.313], [4.229, 9.425, 13.94], [6.919, 9.919, 14.336], [0.443, 2.642, 15.525], [9.304, 1.854, 13.401], [7.166, 5.035, 13.691], [4.767, 1.538, 15.162], [0.803, 4.34, 15.991], [0.174, 6.539, 13.208], [7.183, 1.815, 17.964], [4.415, 4.076, 13.592], [4.286, 3.389, 15.33], [4.543, 8.776, 17.903], [7.998, 5.146, 15.307], [2.025, 9.199, 18.713], [2.268, 10.192, 16.2], [2.923, 3.287, 18.482], [6.689, 7.224, 19.07], [1.851, 5.005, 14.62], [9.97, 9.073, 17.66], [5.695, 1.285, 12.476]]}, "run_times": ["melt and quench of 2 cells with the learned potential PET-MAD, 64 runs (168 atoms): 2,288 to 5,323 s each on 4 vCPUs (AMD EPYC, Intel Xeon).", "r²SCAN relaxation, 128 runs (168 atoms): 71 to 881 s each on 16 vCPUs (AMD EPYC, Intel Xeon).", "HSE06 single point, 4 runs (168 atoms): 429 to 846 s each on 16 vCPUs (AMD EPYC, Intel Xeon)."]}